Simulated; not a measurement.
{"formula": "Bi2Te2Se", "space_group": "R-3m", "property": "refractive index and optical absorption", "method": {"name": "r²SCAN+rVV10 by independent particles, moved to HSE06's gap, without excitons, local fields, phonons or spin–orbit coupling", "program": "dft", "known_error": "In our test on PbTe, whose gap spin–orbit coupling nearly closes, this method falsely made it a solar cell of 28% efficiency."}, "notes": ["Local fields would lower the index and the absorption most for light polarised perpendicular to its layers. In our tests on four layered semiconductors, that index less the one within the layers was 0.2 to 0.6 too high, so a large birefringence may be half the real one, and a small one many times too small or of the wrong sign. If p, d or f levels of Bi and Te form a band edge, spin–orbit coupling mixes them, which can brighten a weak or forbidden transition, though not one that parity forbids, and can shrink the spread between polarisations.", "The onsets share the error of HSE06's gap. In our tests on 56 compounds of Tl, Pb or Bi, HSE06 without spin–orbit coupling missed the measured gap by 0.5 eV on average, and was usually too wide.", "The remaining notes are on the crystal's structure and ground state.", "The ground state's two gaps alone don't show whether spin–orbit coupling has inverted the bands.", "Without spin–orbit coupling, the gap in r²SCAN+rVV10 of a compound of Pb, Bi or Po can be far wider than the real one, as it is in PbTe and Bi₂Te₃.", "With spin–orbit coupling a gap in r²SCAN+rVV10 is usually too narrow, unless the bands are inverted, so it needn't be nearer the real one than the gap without."], "caution": "Some of these results are doubtful; see the notes after them.", "structure": {"cell": {"a": 4.302, "c": 30.935}, "sites": [["Bi", "6c", 0, 0, 0.3931], ["Te", "6c", 0, 0, 0.2168], ["Se", "3a", 0, 0, 0]], "relaxed_in": "r²SCAN+rVV10", "starting_structure": "a calculated one from the Materials Project"}, "values": {"refractive_index_at_long_wavelengths": 4.53, "electronic_permittivity": 20.5, "refractive_index_at_589_nm": 6.62, "refractive_index_at_589_nm_by_polarisation": {"across c": 6.99, "along c": 5.86}, "birefringence_at_long_wavelengths": 0.282, "birefringence_at_589_nm": 1.127, "abbe_number": null, "onset_of_direct_absorption_at_1_per_μm_eV": 1.12, "onset_above_band_gap_eV": 0.41, "onset_of_direct_absorption_at_10_per_μm_eV": 1.56, "direct_absorption_at_589_nm_per_μm": 45, "efficiency_of_an_ideal_solar_cell_0.5_μm_thick_by_direct_absorption_percent": 18.2}, "ground_state": {"method": "r²SCAN+rVV10", "program": "dft", "energy_above_hull_meV_per_atom": 0, "magnetic_order": "none"}, "notes_on_the_results": {"notes": ["Spin–orbit coupling takes much of HSE06's gap, so this spectrum, which lacks it, may be far from the real one.", "Every transition is moved up by 0.17 eV, which makes the least direct gap 0.71 eV, as in HSE06. That is also its band gap.", "The transition across r²SCAN+rVV10's least direct gap, at Γ, is weak: its Kane energy 2|p|²/m is 0.85 eV, as a mean over polarisations (0.00 across c and 2.5 along c). The first transition at that point whose mean Kane energy is 1 eV or more lies 0.74 eV higher.", "Direct absorption that is under 1 per μm, but can still matter in a thick piece, begins at the least direct gap of 0.71 eV.", "Some polarisation reaches 1 per μm at 1.04 eV, and at 1.13 eV all of them do, a spread of 0.10 eV. By axis, it is first reached at 1.13 eV across c and 1.04 eV along c.", "Up to 8 eV, the mean ε₂, smoothed, has a peak of 48 at 2.7 eV.", "Light of 589 nm lies above the direct gap, so the index there is the real part of a complex one, which we haven't tested and which can change fast with the wavelength. The mean index doesn't rise from 656 nm to 486, where it is 6.28 and 5.88, so it has no Abbe number.", "Sunlight (AM1.5G) offers 60.3 mA/cm² above the band gap of 0.71 eV, of which a film 500 nm thick on a mirror, with no reflection at its front, absorbs 46.6. With only the radiative loss of a perfect absorber with that gap, a film's efficiency would be 18.2%.", "Spin–orbit coupling, which is left out, narrows the least direct gap by 0.46 eV, and may move the onsets by as much. A solar cell's efficiency could be far from this one.", "Spin–orbit coupling may invert these bands, which would make this spectrum's edge false."]}, "run_times": {"this_property": ["HSE06 single point with band energies (5 atoms, 100 k-points, bands at 3 k-points): 54 s on 16 vCPUs (Intel Xeon).", "r²SCAN+rVV10 single point with independent-particle optics, 2 runs (5 atoms, 242 k-points): 16 s (1 k-point for the optics, 9 empty bands) and 2.9 min (30 empty bands) on 4 vCPUs (Intel Xeon).", "Together these used 27 vCPU-minutes."]}}